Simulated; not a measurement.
{"formula": "Y2HfGe2", "space_group": "P4/mbm", "property": "relaxed structure and formation energy", "method": {"name": "r²SCAN", "program": "dft", "known_error": "On alloys and other crystals with few anions or none in our tests, it missed measured formation enthalpies by 0.05 eV per atom and volumes by 1.5% on average. Its competing phases and elements may have used any of our builds. Put on one zero, their energies agreed within 0.13 meV per atom in nine of ten, but about one magnetic run in fifty ended in another state."}, "notes": ["A learned potential took the relaxation's first steps, and DFT finished it. No distortion of lower symmetry was looked for, except any that an order of spins or orbitals brings, so the crystal may be unstable against one.", "The values with spin–orbit coupling rest on a further run, with no atom moved and the spins started along c. All the others leave it out.", "The hull is built from a list of measured and predicted phases of these elements, in the same method. Most of those were relaxed by a learned potential and then loosely by DFT, which in a few left the potential's cell as it was.", "In our tests the cohesive energies of 22 transition metals missed by 0.4 eV per atom on average, and a compound carries its elements' errors in proportion.", "The states at the Fermi level are averaged over about 0.1 eV.", "The formation energy is relative to hcp Y (ferromagnetic in r²SCAN, unlike the real metal; the moments lower that metal by about 40 meV per Y atom), hcp Hf and diamond Ge.", "Our list of phases has no other structure of this formula, so none was compared."], "caution": "Some of these results are doubtful; see the notes after them.", "values": {"formation_energy_eV_per_atom": -0.806, "energy_above_hull_meV_per_atom": 118, "cohesive_energy_eV_per_atom": 5.28, "band_gap_eV": 0.0, "states_at_fermi_level_per_eV_per_atom": 0.61, "unenhanced_sommerfeld_coefficient_mJ_per_K2_per_mol_of_atoms": 1.44, "density_g_per_cm3": 7.36, "volume_Å3_per_atom": 22.64, "magnetic_order": "ferromagnetic", "kind_of_order_is_decided_in_this_method": false, "net_moment_μB_per_formula_unit": 0.25, "formation_energy_with_spin_orbit_eV_per_atom": -0.807, "band_gap_with_spin_orbit_eV": 0.0, "states_at_fermi_level_with_spin_orbit_per_eV_per_atom": 0.62, "dimensions_of_bonding": 3, "is_polar": false, "nearest_neighbours_Å": {"Hf–Ge": 2.85, "Y–Ge": 2.9}, "neighbours": {"Y": "6 Ge (2 at 2.90 and 4 at 3.08 Å), 4 Hf at 3.45 Å and 1 Y at 3.48 Å", "Hf": "4 Ge at 2.85 Å and 8 Y at 3.45 Å", "Ge": "2 Hf at 2.85 Å, 6 Y (2 at 2.90 and 4 at 3.08 Å) and 1 Ge at 2.91 Å"}, "lowest_mixture_of_other_formulas": [{"formula": "Y4Ge3", "space_group": "I-43d", "share_of_atoms": 0.7, "formation_energy_eV_per_atom": -1.013, "structure_is_by_analogy": true}, {"formula": "Hf2Ge", "space_group": "I4/mcm", "share_of_atoms": 0.3, "formation_energy_eV_per_atom": -0.718, "structure_is_from": "the Materials Project"}], "energy_above_that_mixture_meV_per_atom": 118}, "structure": {"cell": {"a": 7.367, "c": 4.171}, "sites": [["Y", "4g", 0.167, 0.667, 0], ["Hf", "2b", 0, 0, 0.5], ["Ge", "4h", 0.3601, 0.8601, 0.5]], "relaxed_in": "r²SCAN", "before_relaxation": {"source": "a calculated one from the Alexandria database", "space_group": "P4/mbm", "cell": {"a": 7.378, "c": 4.178}, "sites": [["Y", "4g", 0.1694, 0.6694, 0], ["Hf", "2b", 0, 0, 0.5], ["Ge", "4h", 0.3633, 0.8633, 0.5]]}}, "notes_on_the_results": {"notes": ["The magnetic order is undecided, since the lowest states are too close to rank with confidence. DFT often gives a metal weak moments that the real one lacks, so this one's may not be real."]}, "run_times": {"relaxation_and_ground_state": ["The learned potential PET-MAD, first guess at the structure, which DFT may not use (10 atoms): 14 s on 4 vCPUs (AMD EPYC).", "r²SCAN single point, 7 runs (10 atoms): from 11 s (160 k-points, light settings) to 29 s (192 k-points, spin-polarised, light settings) on 4 vCPUs (Intel Xeon), summing to 2.5 min.", "r²SCAN single point, 4 runs (spin-polarised): from 13 s to 39 s (both of those: 20 atoms, 96 k-points, light settings) on 16 vCPUs, summing to 92 s.", "r²SCAN relaxation, 2 runs (10 atoms, 160 k-points, spin-polarised, 6 steps): 19 to 39 s each on 16 vCPUs.", "r²SCAN single point with band energies (10 atoms, 384 k-points, bands at 118 k-points, spin-polarised): 21 s on 16 vCPUs (AMD EPYC).", "r²SCAN single point with density of states (10 atoms, 108 k-points, 864-point k-mesh for the density of states, spin-polarised): 18 s on 16 vCPUs (Intel Xeon).", "r²SCAN+SOC single point with density of states (10 atoms, 108 k-points, 864-point k-mesh for the density of states): 32 s on 16 vCPUs (AMD EPYC).", "Together these used 70 vCPU-minutes."]}}